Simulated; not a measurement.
{"formula": "K3AgPu2O9", "space_group": "P-3m1", "property": "magnetic ground state among collinear orders", "method": {"name": "r²SCAN+U (U = 1 eV on Pu)", "program": "dft", "known_error": "Our tests don't give its error for the magnetic order of a compound of Np or Pu, and it can choose the wrong order, or give one to a crystal that really has none."}, "notes": ["The moments are spins alone, and a site's is that within a sphere whose radius is about 0.4 of its atom's shortest bond.", "A label such as O2 counts that element's sites, in the structure's order.", "The values with spin–orbit coupling rest on a further run, with no atom moved and the spins started along c. All the others leave it out. A small change in an actinide's spin doesn't show that the coupling matters little.", "The moments on plutonium are the spins alone, without the orbital moment, which opposes the spin and is usually as large or larger. The real moments on plutonium, and their order, may be quite different, or they may vanish.", "With spin–orbit coupling a gap in r²SCAN+U is usually too narrow, so it needn't be nearer the real one than the gap without."], "caution": "Some of these results are doubtful; see the notes after them.", "structure": {"cell": {"a": 5.969, "c": 7.382}, "sites": [["K", "1a", 0, 0, 0], ["K", "2d", "1/3", "2/3", 0.3498], ["Ag", "1b", 0, 0, 0.5], ["Pu", "2d", "1/3", "2/3", 0.8353], ["O", "3e", 0.5, 0, 0], ["O", "6i", 0.1798, 0.8202, 0.686]], "relaxed_in": "r²SCAN+U (U = 1 eV on Pu)", "starting_structure": "a calculated one from the Alexandria database"}, "values": {"magnetic_order": "antiferromagnetic", "kind_of_order_is_decided_in_this_method": true, "net_moment_μB_per_formula_unit": 0.0, "site_moments_μB": {"Pu": [1.44, -1.44], "O2": [0.12, -0.12]}, "with_spin_orbit": {"sizes_of_spin_moments_μB": {"Pu": 1.3}}, "without_it_on_the_same_k_points": {"sizes_of_spin_moments_μB": {"Pu": 1.44}}, "list_of_orders": [{"order": "the ground state's order (spins opposed in all of the Pu–Pu pairs at 4.22 Å and all at 6.04 Å)", "energy_meV_per_magnetic_atom": -47}, {"order": "spins opposed in 2/3 of the Pu–Pu pairs at 4.22 Å and 1/3 at 6.04 Å", "energy_meV_per_magnetic_atom": -38}, {"order": "spins opposed in 2/3 of the Pu–Pu pairs at 4.22 Å and 2/3 at 6.04 Å", "energy_meV_per_magnetic_atom": -36}, {"order": "spins opposed in all of the Pu–Pu pairs at 4.22 Å and none at 6.04 Å", "energy_meV_per_magnetic_atom": -31}, {"order": "parallel spins", "energy_meV_per_magnetic_atom": 0}]}, "ground_state": {"method": "r²SCAN+U", "program": "dft", "energy_above_hull_meV_per_atom": 74}, "notes_on_the_results": {"notes": ["By their coarse meshes of k-points, the list's energies can be several meV off.", "Spins are opposed in all of the Pu–Pu pairs at 4.22 Å and in none at 5.97 Å. The spins form alternating (001) layers, 2.4 to 4.9 Å apart. The pairs that O bridges at over 140° are Pu–O–Pu at 4.22 Å (180°), all opposed.", "This is the lowest state found from ten collinear starts. The list's distances and energies, per Pu, are from rougher runs with fewer k-points, on the structure relaxed from parallel spins. With the two compared states relaxed and with the full k-points, this state lies 48 meV per Pu below parallel spins. The list leaves out further states, from −28 up.", "The electrons with a U may settle in several states, and this is the lowest that a search found in this cell."]}}